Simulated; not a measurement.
{"series": "A free film of antipolar orthorhombic (Pbca) ZrO2 with (011) faces, 8 layers of cations thick, at its crystal's own lattice, with both faces ended alike", "what_changes": "the ending", "about": "These values are gathered from the members' own records, and the series may have further members that aren't given here. A pair of members is compared in the methods that have both. The methods disagree on it if two put it in opposite orders, each by more than any stated margin, and it's otherwise too close to tell if one is within that margin. Signs are counted likewise. A percentage is null where the mean size is within the margin. Agreement between methods doesn't show that they're right.", "quantities": [{"quantity": "the film's gap, in eV", "methods_and_checks": [{"for": ["bare"], "about": "Single points, in VASP unless another code is named, on r²SCAN+rVV10 structures that the learned potential PET-MAD searched, at 0 K with static nuclei. One-shot HSE06 is HSE06's energy and levels on r²SCAN+rVV10's orbitals, without self-consistency. The crystals' ionisation energies in HSE06, one-shot or self-consistent, against 9 from photoemission on oxides and GaN: 7% off on average (our mark is 10%), and 3 are too large in size; the changes between them are 71% off (mark 50%), and 24 of 27 go the right way. This missed our marks. A search with twice the effort, from another seed, found a lower form, by over 0.02 J/m², in 0 of 40 bare films that keep their phase. The largest gain was 0.00 J/m², or 0% of their mean surface energy. The records give the forms so found, but a film with no such start may have missed as much. One-shot gaps are wider than self-consistent ones by 10% in TiO2, 32% in CeO2, and within 5% of them in our other compounds that had both."}, {"for": ["3 × (H2O taken up) on each face", "6 × (H2O taken up) on each face"], "about": "Single points, in VASP unless another code is named, on r²SCAN+rVV10 structures that the learned potential PET-MAD searched, at 0 K with static nuclei. One-shot HSE06 is HSE06's energy and levels on r²SCAN+rVV10's orbitals, without self-consistency. The crystals' ionisation energies in HSE06, one-shot or self-consistent, against 9 from photoemission on oxides and GaN: 7% off on average (our mark is 10%), and 3 are too large in size; the changes between them are 71% off (mark 50%), and 24 of 27 go the right way. This missed our marks. A search with twice the effort, from another seed, found a lower form, by over 0.02 J/m², in 3 of 34 films with an ending or moved ions that keep their phase. The largest gain was 0.09 J/m², or 8% of their mean surface energy. The records give the forms so found, but a film with no such start may have missed as much. With hydrogen on the faces, the levels depend on which of several nearly tied arrangements is lowest. In 33 of our first 94 watered films with several forms, those within 0.1 eV of each other differed by over 0.5 eV in the vacuum's step, and by up to 1.9 eV, or 30% of an ionisation energy. One-shot gaps are wider than self-consistent ones by 10% in TiO2, 32% in CeO2, and within 5% of them in our other compounds that had both."}], "members": [{"member": "bare", "note": "It was cut through a plane of cations, which left at least one face grooved or stepped, with its outer plane only partly filled. Its layers here are equal groups of cations in order of their heights as cut, and one may span two planes.", "r²SCAN+rVV10": 3.9, "one-shot HSE06": 5.11}, {"member": "3 × (H2O taken up) on each face", "note": "The bare film that its change counts from lies on another cut of the crystal, so that change includes rearranging the film from one cut to the other.", "r²SCAN+rVV10": 4.3, "one-shot HSE06": 5.51}, {"member": "6 × (H2O taken up) on each face", "note": "It was cut through a plane of cations, which left at least one face grooved or stepped, with its outer plane only partly filled. Its layers here are equal groups of cations in order of their heights as cut, and one may span two planes.", "r²SCAN+rVV10": 4.39, "one-shot HSE06": 5.61}], "agreement": {"margin": 0.05, "one-shot HSE06 against r²SCAN+rVV10": {"on_each_member's_sign": {"agree": 3, "disagree": 0}, "on_each_pair's_order": {"agree": 3, "disagree": 0}, "mean_difference": 1.21, "mean_absolute_difference_as_percent_of_the_mean_size": 28.9, "mean_absolute_difference_in_changes_between_members_as_percent_of_their_mean_size": 2.0}}}, {"quantity": "the crystal's ionisation energy through the film's faces, as their mean, in eV", "methods_and_checks": [{"for": ["bare"], "about": "Single points, in VASP unless another code is named, on r²SCAN+rVV10 structures that the learned potential PET-MAD searched, at 0 K with static nuclei. One-shot HSE06 is HSE06's energy and levels on r²SCAN+rVV10's orbitals, without self-consistency. The crystals' ionisation energies in HSE06, one-shot or self-consistent, against 9 from photoemission on oxides and GaN: 7% off on average (our mark is 10%), and 3 are too large in size; the changes between them are 71% off (mark 50%), and 24 of 27 go the right way. This missed our marks. A search with twice the effort, from another seed, found a lower form, by over 0.02 J/m², in 0 of 40 bare films that keep their phase. The largest gain was 0.00 J/m², or 0% of their mean surface energy. The records give the forms so found, but a film with no such start may have missed as much. One-shot gaps are wider than self-consistent ones by 10% in TiO2, 32% in CeO2, and within 5% of them in our other compounds that had both."}, {"for": ["3 × (H2O taken up) on each face", "6 × (H2O taken up) on each face"], "about": "Single points, in VASP unless another code is named, on r²SCAN+rVV10 structures that the learned potential PET-MAD searched, at 0 K with static nuclei. One-shot HSE06 is HSE06's energy and levels on r²SCAN+rVV10's orbitals, without self-consistency. The crystals' ionisation energies in HSE06, one-shot or self-consistent, against 9 from photoemission on oxides and GaN: 7% off on average (our mark is 10%), and 3 are too large in size; the changes between them are 71% off (mark 50%), and 24 of 27 go the right way. This missed our marks. A search with twice the effort, from another seed, found a lower form, by over 0.02 J/m², in 3 of 34 films with an ending or moved ions that keep their phase. The largest gain was 0.09 J/m², or 8% of their mean surface energy. The records give the forms so found, but a film with no such start may have missed as much. With hydrogen on the faces, the levels depend on which of several nearly tied arrangements is lowest. In 33 of our first 94 watered films with several forms, those within 0.1 eV of each other differed by over 0.5 eV in the vacuum's step, and by up to 1.9 eV, or 30% of an ionisation energy. One-shot gaps are wider than self-consistent ones by 10% in TiO2, 32% in CeO2, and within 5% of them in our other compounds that had both."}], "members": [{"member": "bare", "note": "It was cut through a plane of cations, which left at least one face grooved or stepped, with its outer plane only partly filled. Its layers here are equal groups of cations in order of their heights as cut, and one may span two planes.", "r²SCAN+rVV10": 7.07, "one-shot HSE06": 7.82}, {"member": "3 × (H2O taken up) on each face", "note": "The bare film that its change counts from lies on another cut of the crystal, so that change includes rearranging the film from one cut to the other.", "r²SCAN+rVV10": 6.7, "one-shot HSE06": 7.45}, {"member": "6 × (H2O taken up) on each face", "note": "It was cut through a plane of cations, which left at least one face grooved or stepped, with its outer plane only partly filled. Its layers here are equal groups of cations in order of their heights as cut, and one may span two planes.", "r²SCAN+rVV10": 5.78, "one-shot HSE06": 6.53}], "agreement": {"margin": 0.05, "one-shot HSE06 against r²SCAN+rVV10": {"on_each_member's_sign": {"agree": 3, "disagree": 0}, "on_each_pair's_order": {"agree": 3, "disagree": 0}, "mean_difference": 0.75, "mean_absolute_difference_as_percent_of_the_mean_size": 11.5, "mean_absolute_difference_in_changes_between_members_as_percent_of_their_mean_size": 0.0}}}, {"quantity": "the mean surface stress, in N/m", "methods_and_checks": [{"for": ["bare"], "about": "Single points, in VASP unless another code is named, on r²SCAN+rVV10 structures that the learned potential PET-MAD searched, at 0 K with static nuclei. One-shot HSE06 is HSE06's energy and levels on r²SCAN+rVV10's orbitals, without self-consistency. It hasn't been checked against measurements. A search with twice the effort, from another seed, found a lower form, by over 0.02 J/m², in 0 of 40 bare films that keep their phase. The largest gain was 0.00 J/m², or 0% of their mean surface energy. The records give the forms so found, but a film with no such start may have missed as much."}, {"for": ["3 × (H2O taken up) on each face", "6 × (H2O taken up) on each face"], "about": "Single points, in VASP unless another code is named, on r²SCAN+rVV10 structures that the learned potential PET-MAD searched, at 0 K with static nuclei. One-shot HSE06 is HSE06's energy and levels on r²SCAN+rVV10's orbitals, without self-consistency. It hasn't been checked against measurements. A search with twice the effort, from another seed, found a lower form, by over 0.02 J/m², in 3 of 34 films with an ending or moved ions that keep their phase. The largest gain was 0.09 J/m², or 8% of their mean surface energy. The records give the forms so found, but a film with no such start may have missed as much."}], "members": [{"member": "bare", "note": "It was cut through a plane of cations, which left at least one face grooved or stepped, with its outer plane only partly filled. Its layers here are equal groups of cations in order of their heights as cut, and one may span two planes.", "r²SCAN+rVV10": 1.54}, {"member": "3 × (H2O taken up) on each face", "note": "The bare film that its change counts from lies on another cut of the crystal, so that change includes rearranging the film from one cut to the other.", "r²SCAN+rVV10": 0.67}, {"member": "6 × (H2O taken up) on each face", "note": "It was cut through a plane of cations, which left at least one face grooved or stepped, with its outer plane only partly filled. Its layers here are equal groups of cations in order of their heights as cut, and one may span two planes.", "r²SCAN+rVV10": 0.61}]}, {"quantity": "the mean surface energy of its two faces, against free H2O at 0 K, in J/m²", "methods_and_checks": ["Single points, in VASP unless another code is named, on r²SCAN+rVV10 structures that the learned potential PET-MAD searched, at 0 K with static nuclei. One-shot HSE06 is HSE06's energy and levels on r²SCAN+rVV10's orbitals, without self-consistency. r²SCAN+rVV10's adsorption energies of water, with no vibrations, against 10 heats measured on oxides' powders: 39% off on average (our mark is 25%), and 10 are too large in size; the changes between them are 59% off (mark 50%), and 26 of 33 go the right way. This missed our marks. r²SCAN+rVV10's adsorption energies of water and ammonia, with no vibrations, against 6 from thermal desorption off single faces of TiO2 and MgO: 24% off on average (our mark is 25%), and 5 are too large in size; the changes between them are 40% off (mark 50%), and 6 of 6 go the right way. This met our marks. r²SCAN+rVV10's surface energies with water, against 7 measured on powders: 62% off on average (our mark is 25%), and 0 are too large in size; the changes between them are 92% off (mark 50%), and 13 of 17 go the right way. This missed our marks. A search with twice the effort, from another seed, found a lower form, by over 0.02 J/m², in 3 of 34 films with an ending or moved ions that keep their phase. The largest gain was 0.09 J/m², or 8% of their mean surface energy. The records give the forms so found, but a film with no such start may have missed as much."], "members": [{"member": "3 × (H2O taken up) on each face", "note": "The bare film that its change counts from lies on another cut of the crystal, so that change includes rearranging the film from one cut to the other.", "r²SCAN+rVV10": 0.667, "r²SCAN": 0.508, "PBEsol": 0.48, "LDA": 0.493, "one-shot HSE06": 0.474}, {"member": "6 × (H2O taken up) on each face", "note": "It was cut through a plane of cations, which left at least one face grooved or stepped, with its outer plane only partly filled. Its layers here are equal groups of cations in order of their heights as cut, and one may span two planes.", "r²SCAN+rVV10": -0.111, "r²SCAN": -0.179, "PBEsol": -0.23, "LDA": -0.483, "one-shot HSE06": -0.083}], "agreement": {"margin": 0.02, "all methods": {"on_each_member's_sign": {"agree": 2, "disagree": 0}, "on_each_pair's_order": {"agree": 1, "disagree": 0}}, "r²SCAN against r²SCAN+rVV10": {"on_each_member's_sign": {"agree": 2, "disagree": 0}, "on_each_pair's_order": {"agree": 1, "disagree": 0}, "mean_difference": -0.114, "mean_absolute_difference_as_percent_of_the_mean_size": 29.2, "mean_absolute_difference_in_changes_between_members_as_percent_of_their_mean_size": 11.7}, "PBEsol against r²SCAN+rVV10": {"on_each_member's_sign": {"agree": 2, "disagree": 0}, "on_each_pair's_order": {"agree": 1, "disagree": 0}, "mean_difference": -0.153, "mean_absolute_difference_as_percent_of_the_mean_size": 39.3, "mean_absolute_difference_in_changes_between_members_as_percent_of_their_mean_size": 8.7}, "LDA against r²SCAN+rVV10": {"on_each_member's_sign": {"agree": 2, "disagree": 0}, "on_each_pair's_order": {"agree": 1, "disagree": 0}, "mean_difference": -0.273, "mean_absolute_difference_as_percent_of_the_mean_size": 70.2, "mean_absolute_difference_in_changes_between_members_as_percent_of_their_mean_size": 25.4}, "one-shot HSE06 against r²SCAN+rVV10": {"on_each_member's_sign": {"agree": 2, "disagree": 0}, "on_each_pair's_order": {"agree": 1, "disagree": 0}, "mean_difference": -0.0825, "mean_absolute_difference_as_percent_of_the_mean_size": 28.4, "mean_absolute_difference_in_changes_between_members_as_percent_of_their_mean_size": 28.4}}}, {"quantity": "the film's energy over the compound's usual crystal, against free H2O at 0 K, in meV per cation", "methods_and_checks": ["Single points, in VASP unless another code is named, on r²SCAN+rVV10 structures that the learned potential PET-MAD searched, at 0 K with static nuclei. One-shot HSE06 is HSE06's energy and levels on r²SCAN+rVV10's orbitals, without self-consistency. r²SCAN+rVV10's adsorption energies of water, with no vibrations, against 10 heats measured on oxides' powders: 39% off on average (our mark is 25%), and 10 are too large in size; the changes between them are 59% off (mark 50%), and 26 of 33 go the right way. This missed our marks. r²SCAN+rVV10's adsorption energies of water and ammonia, with no vibrations, against 6 from thermal desorption off single faces of TiO2 and MgO: 24% off on average (our mark is 25%), and 5 are too large in size; the changes between them are 40% off (mark 50%), and 6 of 6 go the right way. This met our marks. r²SCAN+rVV10's surface energies with water, against 7 measured on powders: 62% off on average (our mark is 25%), and 0 are too large in size; the changes between them are 92% off (mark 50%), and 13 of 17 go the right way. This missed our marks. A search with twice the effort, from another seed, found a lower form, by over 0.02 J/m², in 3 of 34 films with an ending or moved ions that keep their phase. The largest gain was 0.09 J/m², or 8% of their mean surface energy. The records give the forms so found, but a film with no such start may have missed as much."], "members": [{"member": "3 × (H2O taken up) on each face", "note": "The bare film that its change counts from lies on another cut of the crystal, so that change includes rearranging the film from one cut to the other.", "r²SCAN+rVV10": 212.7, "r²SCAN": 185.8, "PBEsol": 179.1, "LDA": 168.1, "one-shot HSE06": 190.7}, {"member": "6 × (H2O taken up) on each face", "note": "It was cut through a plane of cations, which left at least one face grooved or stepped, with its outer plane only partly filled. Its layers here are equal groups of cations in order of their heights as cut, and one may span two planes.", "r²SCAN+rVV10": -10.8, "r²SCAN": -11.7, "PBEsol": -25.1, "LDA": -112.5, "one-shot HSE06": 30.7}], "agreement": {"margin": 3.0, "all methods": {"on_each_member's_sign": {"agree": 1, "disagree": 1}, "on_each_pair's_order": {"agree": 1, "disagree": 0}}, "r²SCAN against r²SCAN+rVV10": {"on_each_member's_sign": {"agree": 2, "disagree": 0}, "on_each_pair's_order": {"agree": 1, "disagree": 0}, "mean_difference": -13.9, "mean_absolute_difference_as_percent_of_the_mean_size": 12.4, "mean_absolute_difference_in_changes_between_members_as_percent_of_their_mean_size": 11.6}, "PBEsol against r²SCAN+rVV10": {"on_each_member's_sign": {"agree": 2, "disagree": 0}, "on_each_pair's_order": {"agree": 1, "disagree": 0}, "mean_difference": -23.9, "mean_absolute_difference_as_percent_of_the_mean_size": 21.4, "mean_absolute_difference_in_changes_between_members_as_percent_of_their_mean_size": 8.6}, "LDA against r²SCAN+rVV10": {"on_each_member's_sign": {"agree": 2, "disagree": 0}, "on_each_pair's_order": {"agree": 1, "disagree": 0}, "mean_difference": -73.2, "mean_absolute_difference_as_percent_of_the_mean_size": 65.5, "mean_absolute_difference_in_changes_between_members_as_percent_of_their_mean_size": 25.5}, "one-shot HSE06 against r²SCAN+rVV10": {"on_each_member's_sign": {"agree": 1, "disagree": 1}, "on_each_pair's_order": {"agree": 1, "disagree": 0}, "mean_difference": 9.75, "mean_absolute_difference_as_percent_of_the_mean_size": 28.4, "mean_absolute_difference_in_changes_between_members_as_percent_of_their_mean_size": 28.4}}}, {"quantity": "the energy of the change from the bare film, against free H2O at 0 K, in eV for each (H2O taken up)", "methods_and_checks": ["Single points, in VASP unless another code is named, on r²SCAN+rVV10 structures that the learned potential PET-MAD searched, at 0 K with static nuclei. One-shot HSE06 is HSE06's energy and levels on r²SCAN+rVV10's orbitals, without self-consistency. r²SCAN+rVV10's adsorption energies of water, with no vibrations, against 10 heats measured on oxides' powders: 39% off on average (our mark is 25%), and 10 are too large in size; the changes between them are 59% off (mark 50%), and 26 of 33 go the right way. This missed our marks. r²SCAN+rVV10's adsorption energies of water and ammonia, with no vibrations, against 6 from thermal desorption off single faces of TiO2 and MgO: 24% off on average (our mark is 25%), and 5 are too large in size; the changes between them are 40% off (mark 50%), and 6 of 6 go the right way. This met our marks. r²SCAN+rVV10's surface energies with water, against 7 measured on powders: 62% off on average (our mark is 25%), and 0 are too large in size; the changes between them are 92% off (mark 50%), and 13 of 17 go the right way. This missed our marks. A search with twice the effort, from another seed, found a lower form, by over 0.02 J/m², in 3 of 34 films with an ending or moved ions that keep their phase. The largest gain was 0.09 J/m², or 8% of their mean surface energy. The records give the forms so found, but a film with no such start may have missed as much."], "members": [{"member": "3 × (H2O taken up) on each face", "note": "The bare film that its change counts from lies on another cut of the crystal, so that change includes rearranging the film from one cut to the other.", "r²SCAN+rVV10": -1.743, "r²SCAN": -1.581, "PBEsol": -1.483, "LDA": -1.857, "one-shot HSE06": -1.44}, {"member": "6 × (H2O taken up) on each face", "note": "It was cut through a plane of cations, which left at least one face grooved or stepped, with its outer plane only partly filled. Its layers here are equal groups of cations in order of their heights as cut, and one may span two planes.", "r²SCAN+rVV10": -1.467, "r²SCAN": -1.317, "PBEsol": -1.286, "LDA": -1.676, "one-shot HSE06": -1.147}], "agreement": {"margin": 0.03, "all methods": {"on_each_member's_sign": {"agree": 2, "disagree": 0}, "on_each_pair's_order": {"agree": 1, "disagree": 0}}, "r²SCAN against r²SCAN+rVV10": {"on_each_member's_sign": {"agree": 2, "disagree": 0}, "on_each_pair's_order": {"agree": 1, "disagree": 0}, "mean_difference": 0.156, "mean_absolute_difference_as_percent_of_the_mean_size": 9.7, "mean_absolute_difference_in_changes_between_members_as_percent_of_their_mean_size": 4.3}, "PBEsol against r²SCAN+rVV10": {"on_each_member's_sign": {"agree": 2, "disagree": 0}, "on_each_pair's_order": {"agree": 1, "disagree": 0}, "mean_difference": 0.221, "mean_absolute_difference_as_percent_of_the_mean_size": 13.7, "mean_absolute_difference_in_changes_between_members_as_percent_of_their_mean_size": 28.6}, "LDA against r²SCAN+rVV10": {"on_each_member's_sign": {"agree": 2, "disagree": 0}, "on_each_pair's_order": {"agree": 1, "disagree": 0}, "mean_difference": -0.161, "mean_absolute_difference_as_percent_of_the_mean_size": 10.1, "mean_absolute_difference_in_changes_between_members_as_percent_of_their_mean_size": 34.4}, "one-shot HSE06 against r²SCAN+rVV10": {"on_each_member's_sign": {"agree": 2, "disagree": 0}, "on_each_pair's_order": {"agree": 1, "disagree": 0}, "mean_difference": 0.312, "mean_absolute_difference_as_percent_of_the_mean_size": 19.4, "mean_absolute_difference_in_changes_between_members_as_percent_of_their_mean_size": 6.2}}}]}